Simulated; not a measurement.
{"formula": "Ba2NiIrGa6", "space_group": "R-3m", "property": "electric field gradients and quadrupole couplings", "method": {"name": "r²SCAN", "program": "our DFT code", "known_error": "These runs use's own PAW data, which differ from the ground state's."}, "notes": ["The gradients are for atoms at rest. Vzz is the tensor's principal value of largest size. A coupling is the size of eQVzz/h, for the isotope's tabulated quadrupole moment Q (Stone, IAEA, INDC(NDS)-0833, 2021).", "Spin–orbit coupling is left out, which can move the gradients at and beside Ir. In our tests it moved some heavy elements' by next to nothing, and Bi's in Bi₂Se₃ by over half."], "caution": "Some of these results are doubtful; see the notes after them.", "values": {"sites": {"Ba": {"Vzz_1e21_V_per_m2": -7.41, "asymmetry": 0.0, "isotope": "137Ba", "quadrupole_coupling_size_MHz": 42.3, "highest_NQR_line_MHz": 21.1}, "Ni": {"Vzz_1e21_V_per_m2": 2.73, "asymmetry": 0.0, "isotope": "61Ni", "quadrupole_coupling_size_MHz": 10.7, "highest_NQR_line_MHz": 5.34}, "Ir": {"Vzz_1e21_V_per_m2": 2.08, "asymmetry": 0.0, "Vzz_axis": "along c", "isotope": "191Ir", "quadrupole_coupling_size_MHz": 41.1, "highest_NQR_line_MHz": 20.5}, "Ga": {"Vzz_1e21_V_per_m2": -12.6, "asymmetry": 0.12, "isotope": "69Ga", "quadrupole_coupling_size_MHz": 52.2, "highest_NQR_line_MHz": 26.2}}}, "structure": {"cell": {"a": 6.598, "c": 17.128}, "sites": [["Ba", "6c", 0, 0, 0.2857], ["Ni", "3a", 0, 0, 0], ["Ir", "3b", 0, 0, 0.5], ["Ga", "18h", 0.1368, 0.8632, 0.1069]], "relaxed_in": "r²SCAN", "starting_structure": "a calculated one from the Alexandria database"}, "ground_state": {"method": "r²SCAN", "program": "our DFT code", "energy_above_hull_meV_per_atom": 39, "magnetic_order": "none"}, "notes_on_the_results": {"notes": ["By Löwdin's projections in our DFT code, Ir's d orbitals hold 8.10 electrons, and dxy + dx²−y² − (dxz + dyz)/2 − dz² is −0.08, with z along the axis of Vzz. These counts move charge from anions to cations, so they compare only between sites with like neighbours, and to about 0.03 electron. A positive imbalance makes Vzz more positive, but uneven p orbitals, which aren't counted, often outweigh it.", "The gradient at Ir is less sure than the known error says.", "The gradient at Ni is less sure than the known error says. In our repeats of gradients over 0.3 × 10²¹ V/m² that passed our other checks, our DFT code's and VASP's sizes differed by over a quarter at 17 of 48 sites of Ni, against 4% of the sites of most other elements.", "At Ba, Ni and Ga, a coarser mesh of k-points may change the gradient by up to a quarter, or by 0.04 × 10²¹ V/m² where it is small."]}, "run_times": {"this_property": ["Our DFT code, r²SCAN single point with electric field gradients (10 atoms, 2,000 k-points): 2.1 min on 4 vCPUs (Intel Xeon).", "Our DFT code, r²SCAN single point with electric field gradients on a coarser k-mesh as a check (10 atoms, 1,024 k-points): 88 s on 4 vCPUs (Intel Xeon).", "Our DFT code, r²SCAN single point (10 atoms, 432 k-points): 29 s on 4 vCPUs (AMD EPYC).", "Together these used 16 vCPU-minutes."]}}